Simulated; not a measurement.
{"subject": "Diffusion of one Cu adatom on two layers of pseudomorphic Co on Cu(111)", "series": ["Adatoms on two layers of pseudomorphic Co on Cu(111), in which the adatom changes", "Cu adatoms on Cu(111), with a pseudomorphic cap beneath them, in which the cap changes"], "substrate": "The cell has Co₃₂Cu₄₈ and one adatom, in 10.08 × 10.08 Å at 60°, and is 23.7 Å high. It was cut from the fcc crystal (a = 3.564 Å in PBEsol), with close-packed rows along x, and its lowest 32 atoms are held. The added element's arrangement is a chosen model, begun on the sites that continue the metal's own stacking, and wasn't compared with others, such as mixed, clustered or misfitted ones. In PBEsol the slab's moments of over 0.3 μB are all parallel. The clean slab was relaxed in each semilocal method, also from one random shake, which found nothing lower by over 0.02 eV. No other reconstruction was tried, whatever the real face does.", "method": {"PBEsol": "Plane-wave PAW in the DFT code, with a cutoff of 420 eV (the middle of a smooth one), 3 × 3 k-points centred on Γ, Gaussian smearing of 0.15 eV extrapolated to zero, and a dipole correction. Spin is collinear, with a free moment. Each site and saddle is converged to 0.03 eV/Å on DFT's own forces, and each saddle's DFT curvature along its path is negative or nearly zero, unless a doubt says otherwise. Forces had an SCF tolerance of 1e-6 eV an atom, which is looser than the default. Each energy had the default, and the program's search for lower electronic states. In a magnetic slab that search keeps the order of the slab's moments.", "r²SCAN+rVV10": "Converged in the same way at its own lattice constant (-0.1%), with a cutoff of 510 eV. Its points began at PBEsol's, and it had no search of its own for other sites or paths.", "RPBE": "Converged in the same way at its own lattice constant (+3.1%), with a cutoff of 420 eV. Its points began at PBEsol's, and it had no search of its own for other sites or paths.", "search": "The learned potential PET-OMat-S v1.0.0, corrected to this case's 9 PBEsol points, proposed the structures. From 6 unlike places it found 2 sites and traced 2 paths between sites, and 4 exchanges with one surface atom, of which DFT followed the lowest if it came within about 0.6 eV of the hops. Every energy here is DFT's, but which sites a saddle joins, and the stability of each point in other directions, rest on that corrected potential. An exchange that DFT didn't follow can still end far below the adatom's lowest site.", "left_out": "The energies have no zero-point or thermal part, and no spin–orbit coupling. The cell is neutral, and the surface has no defects but those named."}, "known_errors": ["No measurement on a strained, capped, alloyed or partly covered metal was compared. Against 87 measured barriers on flat faces, mostly of metals, r²SCAN+rVV10's median error is 26% (0.08 eV), more often too high than too low, which misses our mark of 20%. Between cases that share an adatom or a substrate and differ by over 0.1 eV, it has the right order in 169 of 186 pairs, with a mean error of 47% of the mean difference. The measurements have errors too, and those of different laboratories sometimes differ severalfold. On the 67 that all three have, the median errors are 25% in r²SCAN+rVV10, 26% in PBEsol and 19% in RPBE.", "Against 26 measured adsorption energies of metal atoms, nearly all on metals, r²SCAN+rVV10's median error is 26% (0.53 eV; always guessing the measured median gives 15%), and it binds too strongly in 21. That misses our mark of 10%.", "A harder search from other starts, begun on another potential, was made for 24 random cases of this sort. It changed none of 31 barriers by over 0.03 eV, and 2 more had a value in only one of the searches. Rearranged structures are only met by chance, and it met one over 0.1 eV below the usual search's lowest in 1 of those cases. In one its lowest site was 1.6 eV (20%) higher.", "In 15 random cases on flat metals, two more layers with a finer k-mesh and more vacuum changed barriers by a mean of 0.01 eV (2% of their mean size) and at most 0.03 eV, and adsorption energies by a mean of 0.04 eV (1% or less of their mean size) and at most 0.14 eV. In 1 case the larger cell gave no barrier. In one more the two cells' lowest sites were unlike structures, 2.8 eV apart.", "In 11 random cases on flat metals, a wider cell changed barriers by a mean of 0.01 eV (3% of their mean size) and at most 0.07 eV, and adsorption energies by a mean of 0.04 eV (1% of their mean size) and at most 0.11 eV. In one more the two cells' lowest sites were unlike structures, 1.1 eV apart."], "meanings": "An adsorption energy is from the clean slab and the free atom, and is negative where the atom binds. A barrier for hopping is the highest saddle on the lowest route that was found from the adatom's lowest site to a copy of it, less that site's energy. A structure counts as rearranged, and not as a site, if an atom of the slab has left its place, or if the adatom lies over 2 Å below where it would touch the slab from above (by covalent radii).", "energies_eV": {"barrier for hopping, in the easiest direction": {"PBEsol": 0.089, "r²SCAN+rVV10": 0.074, "RPBE": 0.076}, "adsorption energy": {"PBEsol": -3.367, "r²SCAN+rVV10": -3.364, "RPBE": -2.555}}, "agreement_between_methods": ["The barrier for hopping spans 0.015 eV among these 3 methods, or 19% of their mean size.", "The adsorption energy spans 0.812 eV among these 3 methods, or 26% of their mean size.", "They agree on the sign of each energy that more than one of them gives."], "rates_per_second": {"about": "At 25, 100, 250 and 400 °C, for crossing one copy of that saddle from the site that its barrier counts from, by transition-state theory with no tunnelling or recrossing. Every method takes PBEsol's prefactors, which treat the adatom alone, on a held slab, as a quantum harmonic oscillator. The prefactors haven't been checked against measurements, and an error of 0.1 eV in a barrier changes a rate 49-fold at 25 °C and 5.6-fold at 400 °C.", "hopping, in the easiest direction": {"prefactor": "2.0e12, 2.0e12, 2.0e12, 2.0e12 (from vibrations of 2.6, 2.6 and 5.8 THz at the site, and 3.4 and 5.9 THz across the saddle)", "note": "The barrier is under 3 kT from 25 °C in r²SCAN+rVV10 and RPBE, and from 100 °C in PBEsol. The motion is then no longer by separate hops, and the rate is only a scale.", "PBEsol": "6.2e10, 1.3e11, 2.8e11, 4.3e11", "r²SCAN+rVV10": "1.1e11, 2.0e11, 3.9e11, 5.6e11", "RPBE": "1.0e11, 1.9e11, 3.7e11, 5.4e11", "fastest_over_slowest": "1.8, 1.6, 1.4, 1.3"}}, "routes_in_PBEsol": {"barrier for hopping, in the easiest direction": "Routes of this height span the whole plane. On the corrected potential one of them has 2 moves, of 1.5 and 1.4 Å, and advances by (-1.3, 2.2) Å."}, "sites_and_saddles_in_PBEsol": {"lowest site": {"place": "an hcp hollow (above an atom of the second layer)", "nearest_neighbours_A": "3 Co at 2.36", "height_over_the_clean_slab's_outermost_atom_A": 1.82, "most_displaced_atom_of_the_slab": "Co, by 0.04 Å", "adatom's_Bader_charge_e": 0.0, "adatom's_Hirshfeld_moment_muB_along_the_top_layer's": 0.09, "change_in_the_work_function_eV": -0.38, "atoms_around_the_adatom_A": "Cu 0.00 0.00 0.00; Co -1.29 0.75 -1.83; Co 1.29 0.75 -1.83; Co 0.00 -1.49 -1.83; Co -2.51 -1.45 -1.81; Co 0.00 2.90 -1.81; Co 2.51 -1.45 -1.81; Co 0.00 0.00 -3.69"}, "saddle of the hop": {"energy_over_the_lowest_site_eV": 0.089, "place": "a bridge", "nearest_neighbours_A": "2 Co at 2.30, 1 Co at 2.73", "height_over_the_clean_slab's_outermost_atom_A": 1.84, "most_displaced_atom_of_the_slab": "Co, by 0.08 Å", "adatom's_Bader_charge_e": 0.01, "adatom's_Hirshfeld_moment_muB_along_the_top_layer's": 0.06, "change_in_the_work_function_eV": -0.38, "adatom's_rough_share_of_the_motion_along_the_path": 0.97, "atoms_around_the_adatom_A": "Cu 0.00 0.00 0.00; Co -1.33 -0.08 -1.88; Co 1.33 -0.08 -1.88; Co 0.00 2.05 -1.80; Co 0.00 -2.21 -1.79; Co -2.52 2.11 -1.83; Co 2.52 2.11 -1.83; Co 0.00 -0.81 -3.72; Co -2.53 -2.26 -1.83; Co 2.53 -2.26 -1.83; Co -1.26 1.39 -3.72; Co 1.26 1.39 -3.72"}, "other site 1": {"energy_over_the_lowest_site_eV": 0.044, "place": "an fcc hollow (above no atom of the second layer)", "nearest_neighbours_A": "2 Co at 2.37, 1 Co at 2.38", "height_over_the_clean_slab's_outermost_atom_A": 1.84, "most_displaced_atom_of_the_slab": "Co, by 0.03 Å", "adatom's_Bader_charge_e": 0.0, "adatom's_Hirshfeld_moment_muB_along_the_top_layer's": 0.04, "change_in_the_work_function_eV": -0.38, "atoms_around_the_adatom_A": "Cu 0.00 0.00 0.00; Co 1.28 -0.73 -1.85; Co -1.29 -0.73 -1.85; Co 0.00 1.50 -1.85; Co 0.00 -2.88 -1.83; Co 2.51 1.46 -1.83; Co -2.51 1.46 -1.83; Co 0.00 -1.44 -3.72; Co 1.26 0.75 -3.72; Co -1.26 0.75 -3.72"}}, "clean_surface": {"work_function_eV": {"PBEsol": 5.04, "r²SCAN+rVV10": 5.07, "RPBE": 4.66}, "top_layer's_d_band_centre_from_the_Fermi_level_eV": {"PBEsol": {"Co": -1.36}}, "largest_Hirshfeld_moment_of_an_atom_muB": {"PBEsol": 1.71, "r²SCAN+rVV10": 1.85, "RPBE": 1.79}}, "free_atom": {"moment_muB": {"PBEsol": 1.0, "r²SCAN+rVV10": 1.0, "RPBE": 1.0}}, "run_times": ["r²SCAN+rVV10 relaxation of a bulk metal in the DFT code (1 atoms): 8 s on 8 vCPUs (AMD EPYC).", "r²SCAN+rVV10 relaxation of a clean slab (80 atoms): 449 s on 16 vCPUs (AMD EPYC).", "PBEsol relaxation of a bulk metal in the DFT code (1 atoms): 7 s on 8 vCPUs (AMD EPYC).", "PBEsol relaxation of a clean slab, 2 runs (80 atoms): 40 to 259 s each on 16 vCPUs (AMD EPYC).", "search for sites and paths on the learned potential PET-OMat-S v1.0.0 (81 atoms): 71 s on 8 vCPUs (Intel Xeon).", "PBEsol single points that steer the search in the DFT code, 3 runs (81 atoms): 95 to 183 s each on 16 vCPUs (AMD EPYC).", "search for sites and paths on the learned potential PET-OMat-S v1.0.0, corrected to the DFT points so far, 2 runs (81 atoms): 161 to 253 s each on 8 vCPUs (AMD EPYC).", "PBEsol points that settle a minimum, and its search for lower states, in the DFT code, 2 runs (81 atoms): 328 to 365 s each on 16 vCPUs (AMD EPYC, Intel Xeon).", "PBEsol points that settle a saddle, and its search for lower states, in the DFT code (81 atoms): 390 s on 16 vCPUs (Intel Xeon).", "PBEsol single point of a clean slab, with the search for lower states, in the DFT code (80 atoms): 364 s on 16 vCPUs (AMD EPYC).", "PBEsol states of a free atom in the DFT code (1 atoms): 11 s on 8 vCPUs (AMD EPYC).", "PBEsol single points for the adatom's vibrations in the DFT code, 2 runs (81 atoms): 419 to 456 s each on 16 vCPUs (AMD EPYC, Intel Xeon).", "r²SCAN+rVV10 single point of a clean slab, with the search for lower states, in the DFT code (80 atoms): 659 s on 16 vCPUs (AMD EPYC).", "r²SCAN+rVV10 states of a free atom in the DFT code (1 atoms): 30 s on 8 vCPUs (AMD EPYC).", "r²SCAN+rVV10 points that settle a minimum, and its search for lower states, in the DFT code, 2 runs (81 atoms): 594 to 731 s each on 16 vCPUs (AMD EPYC, Intel Xeon).", "r²SCAN+rVV10 points that settle a saddle, and its search for lower states, in the DFT code (81 atoms): 852 s on 16 vCPUs (AMD EPYC).", "RPBE relaxation of a bulk metal in the DFT code (1 atoms): 6 s on 8 vCPUs (AMD EPYC).", "RPBE relaxation of a clean slab, 2 runs (80 atoms): 53 to 220 s each on 16 vCPUs (AMD EPYC).", "RPBE single point of a clean slab, with the search for lower states, in the DFT code (80 atoms): 575 s on 16 vCPUs (Intel Xeon).", "RPBE states of a free atom in the DFT code (1 atoms): 11 s on 8 vCPUs (AMD EPYC).", "RPBE points that settle a minimum, and its search for lower states, in the DFT code, 2 runs (81 atoms): 342 to 366 s each on 16 vCPUs (AMD EPYC).", "RPBE points that settle a saddle, and its search for lower states, in the DFT code (81 atoms): 927 s on 16 vCPUs (Intel Xeon)."]}